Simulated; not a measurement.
{"material": "amorphous SiO₂/largely crystalline HfO₂ with an oxide layer of 75% B and 25% Ba", "family": "dipole layers between amorphous silica and largely crystalline hafnia", "design": {"dopant": "B", "codopant": "Ba", "share": 25}, "added_cations_1e14_per_cm2": {"B": 5.44, "Ba": 1.81}, "method": "Learned potentials made this structure. NEP89 quenched the two films, and PET-MAD relaxed them, and then, with every mass set to 25 u, melted the middle of the stack at 5000 K, held it at 3200 K for 4.5 ps, cooled it to 1400 K in 9 ps and then to 100 K, and relaxed it. r²SCAN at 500 eV (PAW, Γ point, dipole correction) then relaxed it for up to 12 steps, towards 0.12 eV/Å. Atoms tagged 0 stayed where the potentials put them, and those tagged 2 moved as one body. The undoped stacks' and crystalline oxides' values were calculated beforehand in the DFT code, with the same PAW files. A threshold shift is the vacuum step of a blank, which is the same stack with a layer of HfO₂, less this stack's.", "check_against_measurements": "This method missed its check: for six elements, differences between mean shifts were 0.32 V off, where 0.25 was allowed and predicting no change gives 0.44. That supports a large change's direction, and not its size. The other quantities are unchecked. No measured shift was compared for B. No measured shift was compared for Ba.", "limits": "There is no silicon channel, gate metal or fixed charge, and the layer was put at the interface by hand. The potentials have no explicit long-range electrostatics. PET-MAD's energies favour large dipoles more than r²SCAN's do, so it probably exaggerates differences between layers. The slab's free faces can set its gap. The melt's height is fixed by an assumed volume for each oxide, which the added thickness mostly repeats.", "note": "This is one small glass. Its step scatters from glass to glass by 0.6 to 1.2 V, depending on the layer, so only the mean of many is a prediction. A state's shares are as the DFT code divides it among the atoms, and another division would give other shares.", "zero_of_the_shifts": "The blank only adds HfO₂ to HfO₂, which should shift nothing, yet its vacuum step lies 0.26 ± 0.05 V from that of the stack with no layer, for an unknown cause. So the zero of these shifts is unsure by about that much, and those from the blank were mostly more negative than the measured ones.", "threshold_shift_of_all_cells_V": {"mean": -0.662, "standard_error": 0.083, "cells": 128, "mean_from_the_stack_with_no_layer": -0.397}, "r2SCAN": {"vacuum_step_hafnia_less_silica_eV": -0.234, "slab_gap_eV": 4.008, "highest_filled_state_shares": {"O": 0.95, "Si": 0.0, "Hf": 0.05, "B": 0.0, "Ba": 0.0}, "lowest_empty_state_shares": {"O": 0.5, "Si": 0.07, "Hf": 0.41, "B": 0.01, "Ba": 0.01}, "threshold_shift_V": -1.359, "largest_force_left_eV_per_angstrom": 0.068, "dopants": {"B": {"effective_coordination_number": 2.81, "oxygen_bond_angstrom": 1.354, "share_of_its_oxygens_on_Si": 0.12, "share_of_its_oxygens_on_Hf": 0.75}, "Ba": {"effective_coordination_number": 5.09, "oxygen_bond_angstrom": 2.712, "share_of_its_oxygens_on_Si": 0.1, "share_of_its_oxygens_on_Hf": 0.8}}, "Si_O_Si_bridges": 47, "oxygens_on_one_Si": 2, "O_O_bonds": 0}, "structure_from_the_learned_potentials": {"cell_angstrom": [10.5, 10.5, 29.0], "elements": "O O O Si O O Si O O Si Si Si O O Si Si O Si O Si O Si Si Si O O Si O Si O O O Si Si O O Si O O Si O O Si O O O O O O O O O O Si O Si Si O O Si O O O O O O O O Si O O O O O O O Hf Hf Hf Hf Hf Hf O Hf O Hf O O O O Hf O Hf O O O Hf O O Hf O O O O O O Hf Hf O O O O Hf Hf O O O O O O O O O O Hf O O O O O Hf Hf Hf Hf O Hf O Hf O O O O O Hf O O O B Ba O O O O B O B B O O Ba O B B", "tags": "1001000010000011101111011111001000101000010000101111001100011000011101012112222121111112122211222211221111112121212121112122212122112222121212211111111111111111111", "positions_angstrom": [[10.467, 1.634, 14.599], [1.394, 6.51, 7.472], [8.62, 4.161, 5.214], [0.551, 6.518, 11.107], [8.257, 10.079, 8.754], [5.277, 7.773, 5.686], [3.845, 8.242, 6.254], [9.301, 0.424, 6.653], [5.018, 8.484, 10.071], [4.896, 7.31, 8.965], [1.675, 0.043, 8.84], [8.517, 4.153, 8.342], [9.757, 8.275, 7.386], [2.667, 0.768, 7.803], [8.267, 9.989, 10.347], [7.017, 2.34, 11.097], [5.802, 2.429, 12.146], [6.628, 7.547, 6.54], [4.351, 6.008, 9.81], [3.439, 0.89, 11.1], [4.172, 1.791, 9.963], [7.366, 7.74, 12.051], [4.367, 3.67, 6.257], [4.672, 8.591, 11.651], [9.729, 9.771, 11.025], [9.917, 5.474, 11.662], [8.421, 5.012, 11.23], [0.582, 7.797, 12.141], [2.022, 5.938, 6.089], [6.277, 7.185, 8.107], [7.565, 8.559, 10.67], [3.202, 4.806, 6.123], [3.911, 0.792, 6.792], [8.727, 9.536, 7.304], [6.491, 2.732, 9.604], [3.847, 7.892, 7.858], [9.979, 8.958, 12.414], [3.892, 2.138, 5.834], [4.679, 3.568, 7.846], [0.535, 7.675, 8.192], [0.061, 2.708, 6.383], [8.086, 3.468, 11.629], [7.195, 4.681, 5.885], [7.486, 8.92, 6.472], [1.434, 8.998, 8.436], [0.747, 5.16, 5.372], [8.635, 8.16, 12.99], [3.81, 9.864, 6.012], [0.114, 7.071, 9.648], [7.598, 0.818, 11.028], [5.964, 8.306, 12.614], [3.188, 2.009, 12.263], [7.202, 4.192, 7.423], [10.064, 4.243, 6.034], [7.387, 6.122, 11.847], [3.561, 5.859, 11.263], [5.148, 2.332, 8.775], [7.341, 6.294, 5.823], [0.371, 0.977, 8.639], [4.393, 3.039, 12.7], [2.154, 0.211, 10.38], [2.702, 7.331, 5.5], [9.688, 4.899, 7.485], [8.979, 2.593, 8.459], [5.714, 4.137, 5.407], [1.955, 5.719, 11.054], [4.126, 4.541, 12.066], [8.298, 5.047, 9.638], [9.943, 1.676, 7.507], [3.713, 7.316, 11.998], [5.21, 1.019, 7.788], [4.183, 10.125, 11.837], [9.991, 0.912, 23.786], [3.862, 5.861, 14.762], [9.754, 10.206, 20.07], [1.242, 3.305, 21.77], [2.995, 4.722, 22.251], [1.242, 2.06, 23.358], [8.248, 7.304, 23.361], [2.517, 6.008, 16.419], [6.494, 4.723, 22.25], [8.431, 5.898, 19.572], [7.73, 9.684, 17.712], [9.58, 8.871, 18.42], [3.591, 7.342, 19.652], [1.208, 3.701, 19.496], [0.902, 5.149, 15.441], [8.253, 8.554, 21.778], [2.556, 2.113, 19.669], [1.244, 5.833, 21.97], [9.995, 9.968, 22.264], [1.246, 8.554, 21.778], [1.387, 9.435, 16.522], [2.592, 0.398, 17.465], [9.998, 8.6, 23.74], [2.993, 8.602, 23.734], [8.243, 2.057, 23.356], [2.992, 3.355, 23.726], [2.559, 7.91, 16.279], [0.665, 3.217, 15.761], [9.992, 3.353, 23.731], [4.743, 0.584, 21.967], [9.936, 7.309, 19.738], [0.903, 3.151, 17.654], [6.395, 9.748, 20.232], [5.688, 8.323, 17.959], [4.605, 5.46, 19.249], [1.546, 7.098, 19.769], [4.745, 5.837, 21.963], [1.447, 5.848, 18.254], [6.491, 3.354, 23.722], [2.837, 4.869, 20.186], [2.992, 9.97, 22.26], [8.506, 1.492, 19.909], [2.998, 6.16, 23.779], [7.906, 7.454, 18.226], [8.246, 0.58, 21.971], [10.017, 4.735, 20.177], [4.752, 0.549, 18.375], [10.44, 2.084, 19.887], [2.993, 0.914, 23.782], [8.301, 2.378, 18.079], [1.241, 0.582, 21.973], [4.741, 3.31, 21.767], [6.493, 9.971, 22.259], [1.607, 10.386, 14.793], [6.495, 6.16, 23.778], [6.521, 5.453, 20.08], [8.249, 3.305, 21.77], [8.246, 5.833, 21.967], [1.284, 0.526, 19.31], [4.718, 2.006, 19.909], [4.742, 2.06, 23.352], [4.746, 7.306, 23.357], [9.994, 6.158, 23.783], [9.995, 4.72, 22.255], [10.171, 10.088, 13.524], [1.245, 7.305, 23.362], [6.634, 1.896, 20.252], [6.496, 8.602, 23.731], [3.006, 10.088, 20.195], [4.744, 8.559, 21.775], [6.491, 0.914, 23.78], [4.707, 9.108, 19.549], [6.361, 6.146, 14.927], [8.502, 4.792, 17.909], [4.401, 1.478, 16.218], [3.822, 2.385, 15.328], [8.115, 0.927, 15.852], [4.856, 3.536, 18.838], [2.575, 2.828, 15.438], [1.256, 8.807, 18.734], [0.018, 0.185, 17.638], [5.117, 6.01, 14.88], [4.188, 5.643, 17.393], [3.889, 0.822, 17.332], [0.493, 0.427, 14.272], [10.15, 8.351, 16.528], [4.626, 2.875, 14.3], [8.893, 6.26, 15.584], [9.029, 3.42, 16.075], [8.626, 3.527, 17.397], [7.012, 8.52, 17.966]]}, "structure_after_r2SCAN": {"cell_angstrom": [10.5, 10.5, 29.0], "elements": "O O O Si O O Si O O Si Si Si O O Si Si O Si O Si O Si Si Si O O Si O Si O O O Si Si O O Si O O Si O O Si O O O O O O O O O O Si O Si Si O O Si O O O O O O O O Si O O O O O O O Hf Hf Hf Hf Hf Hf O Hf O Hf O O O O Hf O Hf O O O Hf O O Hf O O O O O O Hf Hf O O O O Hf Hf O O O O O O O O O O Hf O O O O O Hf Hf Hf Hf O Hf O Hf O O O O O Hf O O O B Ba O O O O B O B B O O Ba O B B", "tags": "1001000010000011101111011111001000101000010000101111001100011000011101012112222121111112122211222211221111112121212121112122212122112222121212211111111111111111111", "positions_angstrom": [[10.457, 1.793, 14.634], [1.394, 6.51, 7.472], [8.62, 4.161, 5.214], [0.551, 6.568, 11.118], [8.257, 10.079, 8.754], [5.277, 7.773, 5.686], [3.845, 8.242, 6.254], [9.301, 0.424, 6.653], [5.047, 8.485, 10.067], [4.896, 7.31, 8.965], [1.675, 0.043, 8.84], [8.517, 4.153, 8.342], [9.757, 8.275, 7.386], [2.667, 0.768, 7.803], [8.288, 10.004, 10.349], [7.039, 2.358, 11.061], [5.795, 2.456, 12.062], [6.628, 7.547, 6.54], [4.335, 6.018, 9.789], [3.45, 0.907, 11.101], [4.164, 1.812, 9.951], [7.413, 7.776, 12.076], [4.367, 3.67, 6.257], [4.707, 8.611, 11.65], [9.759, 9.824, 11.008], [9.931, 5.501, 11.659], [8.435, 5.038, 11.231], [0.596, 7.859, 12.131], [2.022, 5.938, 6.089], [6.277, 7.185, 8.107], [7.608, 8.57, 10.677], [3.202, 4.806, 6.123], [3.911, 0.792, 6.792], [8.727, 9.536, 7.304], [6.516, 2.723, 9.559], [3.847, 7.892, 7.858], [10.026, 9.059, 12.426], [3.892, 2.138, 5.834], [4.679, 3.568, 7.846], [0.535, 7.675, 8.192], [0.061, 2.708, 6.383], [8.099, 3.486, 11.613], [7.195, 4.681, 5.885], [7.486, 8.92, 6.472], [1.434, 8.998, 8.436], [0.747, 5.16, 5.372], [8.683, 8.241, 12.994], [3.81, 9.864, 6.012], [0.109, 7.082, 9.645], [7.608, 0.832, 11.022], [6.001, 8.345, 12.615], [3.213, 2.033, 12.256], [7.202, 4.192, 7.423], [10.064, 4.243, 6.034], [7.416, 6.161, 11.843], [3.56, 5.897, 11.248], [5.148, 2.332, 8.775], [7.341, 6.294, 5.823], [0.371, 0.977, 8.639], [4.412, 3.09, 12.645], [2.17, 0.219, 10.373], [2.702, 7.331, 5.5], [9.688, 4.899, 7.485], [8.979, 2.593, 8.459], [5.714, 4.137, 5.407], [1.955, 5.774, 11.053], [4.119, 4.571, 12.009], [8.3, 5.051, 9.635], [9.943, 1.676, 7.507], [3.745, 7.342, 11.988], [5.21, 1.019, 7.788], [4.212, 10.145, 11.819], [10.305, 1.378, 23.789], [4.154, 5.951, 14.766], [10.078, 10.621, 20.086], [1.555, 3.771, 21.773], [3.308, 5.188, 22.254], [1.555, 2.525, 23.361], [8.561, 7.77, 23.364], [2.781, 6.303, 16.393], [6.807, 5.189, 22.254], [8.739, 6.309, 19.598], [8.022, 10.059, 17.705], [9.883, 9.272, 18.444], [3.878, 7.777, 19.669], [1.508, 4.101, 19.47], [1.196, 5.34, 15.398], [8.567, 9.019, 21.781], [2.844, 2.535, 19.63], [1.557, 6.298, 21.974], [10.308, 10.434, 22.267], [1.559, 9.02, 21.781], [1.679, 9.732, 16.538], [2.94, 0.661, 17.47], [10.311, 9.066, 23.743], [3.307, 9.068, 23.737], [8.556, 2.523, 23.359], [3.305, 3.821, 23.729], [2.801, 8.186, 16.134], [0.847, 3.429, 15.746], [10.306, 3.819, 23.734], [5.056, 1.05, 21.97], [10.24, 7.726, 19.755], [1.181, 3.515, 17.62], [6.71, 10.25, 20.228], [5.99, 8.702, 18.02], [4.902, 5.911, 19.24], [1.838, 7.446, 19.779], [5.058, 6.302, 21.966], [1.726, 6.227, 18.215], [6.804, 3.82, 23.725], [3.108, 5.342, 20.176], [3.305, 10.436, 22.263], [8.795, 1.888, 19.924], [3.312, 6.626, 23.782], [8.204, 7.832, 18.244], [8.559, 1.046, 21.975], [10.369, 5.199, 20.183], [5.084, 0.977, 18.395], [10.708, 2.52, 19.879], [3.306, 1.38, 23.785], [8.561, 2.746, 18.08], [1.554, 1.048, 21.976], [5.054, 3.776, 21.77], [6.806, 10.437, 22.262], [1.663, 10.608, 14.764], [6.808, 6.626, 23.781], [6.821, 5.89, 20.085], [8.562, 3.771, 21.773], [8.559, 6.299, 21.97], [1.587, 0.917, 19.312], [5.035, 2.444, 19.928], [5.055, 2.526, 23.355], [5.06, 7.772, 23.36], [10.307, 6.624, 23.786], [10.308, 5.186, 22.258], [10.244, 10.212, 13.496], [1.558, 7.771, 23.365], [6.945, 2.417, 20.27], [6.809, 9.068, 23.734], [3.329, 10.541, 20.199], [5.058, 9.024, 21.778], [6.804, 1.379, 23.783], [5.014, 9.536, 19.589], [6.657, 6.259, 14.892], [8.804, 5.155, 17.96], [4.691, 1.776, 16.207], [3.975, 2.529, 15.275], [8.037, 1.398, 15.895], [5.107, 3.981, 18.858], [2.684, 2.81, 15.348], [1.569, 9.174, 18.742], [0.35, 0.551, 17.654], [5.412, 6.112, 14.88], [4.472, 6.09, 17.389], [4.204, 1.149, 17.352], [0.507, 0.6, 14.285], [10.449, 8.668, 16.586], [4.732, 3.028, 14.224], [9.195, 6.577, 15.661], [9.249, 3.795, 16.084], [8.893, 3.902, 17.422], [7.315, 8.9, 17.989]]}, "run_times": ["melt and quench of 2 cells with the learned potential PET-MAD, 64 runs (163 atoms): 2,264 to 5,945 s each on 4 vCPUs (AMD EPYC, Intel Xeon).", "r²SCAN relaxation, 128 runs (163 atoms): 100 to 1,123 s each on 16 vCPUs (AMD EPYC, Intel Xeon).", "HSE06 single point, 4 runs (163 atoms): 363 to 443 s each on 16 vCPUs (AMD EPYC)."]}